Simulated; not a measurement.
{"formula": "Sm2S3", "space_group": "Pnma", "property": "lattice thermal conductivity", "of": {"temperature_K": 600}, "method": {"name": "the phonons' Boltzmann equation with three-phonon, four-phonon and isotope scattering, and wave-like tunnelling between branches, on forces from r²SCAN", "program": "Our DFT code, phono3py 4.13 and FourPhonon 1.3, with our own scripts for the force constants", "known_error": "In our test of r²SCAN near 300 K on 7 crystals with such strongly damped phonons, it was typically a factor of 1.4 from the measured value, and mostly too low."}, "notes": ["The conductivity is a mean over directions, for the perfect lattice as it is at 0 K, whether or not that survives to this temperature.", "The force constants were fitted to the forces in 70 randomly displaced supercells, with Born charges found by perturbation theory in our DFT code with r²SCAN.", "The strongest bonds set the cubic forces' share, which says little of a loosely held atom.", "The carriers' medians are weighted by the heat that each mode carries, and that of the free path needn't be the product of the other two. These medians follow whichever modes still carry the heat, so more scattering can raise them.", "Branches are counted from the lowest at each wavevector.", "The phonons' mesh has 315 wavevectors, and a listed mode's share of the heat is that of all its equivalent wavevectors together. The modes nearest Γ also stand for the longer waves that the mesh misses, so their shares, and those of the lowest frequencies, depend on the mesh.", "Tunnelling between branches is in the conductivity, and is left out of the shares of the heat and of the medians.", "The 4f levels of Sm, which scatter phonons and hold heat in a real crystal, are left out.", "An element's sites are numbered in the order in which the structure lists them.", "Wavevectors q are in the reciprocal axes of the conventional cell.", "Our tests of these vibrations against measurement had no crystal with a partly filled 4f shell in the core.", "The remaining notes are on the crystal's structure and ground state.", "Sm is calculated as trivalent, with its 4f electrons held in the core, so their moment and levels are left out. Its PAW file is pslibrary's, regenerated with an added f projector that was set by agreement with VASP.", "Sm's empty 4f level may really lie below the conduction band, and narrow the gap."], "caution": "Some of these results are doubtful; see the notes after them.", "values": {"conductivity_W_per_m_K": 1.4, "conductivity_by_axis_W_per_m_K": {"a": 1.2, "b": 1.9, "c": 1.0}, "isotopically_pure_conductivity_W_per_m_K": 1.4, "conductivity_in_100_nm_grains_W_per_m_K": 1.2, "conductivity_by_axis_within_one_100_nm_grain_W_per_m_K": {"a": 1.1, "b": 1.7, "c": 0.89}, "frequency_below_which_heat_is_carried_in_100_nm_grains_cm-1": {"50%": 58, "90%": 134}, "percent_of_heat_by_the_lowest_three_branches_in_100_nm_grains": 44, "lattice_thermal_diffusivity_mm2_per_s": 0.79, "isochoric_heat_capacity_MJ_per_m3_K": 1.77, "heat_carriers": {"median_free_path_nm": 11, "median_speed_km_per_s": 2.4, "median_lifetime_ps": 4.0, "percent_of_heat_capacity_that_carries_half_the_heat": 0.99}, "frequency_below_which_heat_is_carried_cm-1": {"50%": 51, "90%": 129}, "percent_of_heat_by_frequency_cm-1": {"0 to 20": 9, "20 to 40": 27, "40 to 60": 23, "60 to 80": 12, "80 to 100": 9, "100 to 120": 7, "120 to 140": 5, "140 to 160": 2, "160 to 180": 1, "over 180": 5}, "percent_of_heat_by_branch": {"1": 17, "2": 20, "3": 14, "4": 6, "5": 8, "6": 2, "7 to 60": 34}, "modes_that_carry_the_most_heat": [{"branch": 3, "at": "q = (0, 1/15, 0)", "equivalent_wavevectors": 2, "frequency_cm-1": 29, "speed_km_per_s": 5.1, "lifetime_ps": 22, "percent_of_heat": 4.4}, {"branch": 3, "at": "q = (1/7, 1/15, 0)", "equivalent_wavevectors": 4, "frequency_cm-1": 42, "speed_km_per_s": 4.8, "lifetime_ps": 8.0, "percent_of_heat": 2.8}, {"branch": 5, "at": "q = (1/7, 1/15, 1/3)", "equivalent_wavevectors": 8, "frequency_cm-1": 53, "speed_km_per_s": 4.3, "lifetime_ps": 5.0, "percent_of_heat": 2.7}, {"branch": 5, "at": "q = (1/7, 0, 1/3)", "equivalent_wavevectors": 4, "frequency_cm-1": 46, "speed_km_per_s": 4.2, "lifetime_ps": 7.8, "percent_of_heat": 2.5}, {"branch": 3, "at": "q = (1/7, 0, 0)", "equivalent_wavevectors": 2, "frequency_cm-1": 28, "speed_km_per_s": 4.3, "lifetime_ps": 14, "percent_of_heat": 2.4}, {"branch": 2, "at": "q = (1/7, 1/15, 1/3)", "equivalent_wavevectors": 8, "frequency_cm-1": 31, "speed_km_per_s": 2.7, "lifetime_ps": 11, "percent_of_heat": 2.4}, {"branch": 1, "at": "q = (1/7, 1/15, 0)", "equivalent_wavevectors": 4, "frequency_cm-1": 22, "speed_km_per_s": 2.5, "lifetime_ps": 18, "percent_of_heat": 1.8}, {"branch": 2, "at": "q = (0, 1/15, 0)", "equivalent_wavevectors": 2, "frequency_cm-1": 16, "speed_km_per_s": 2.8, "lifetime_ps": 28, "percent_of_heat": 1.7}], "heat_capacity_weighted_anharmonic_linewidth_percent_of_frequency": 4.5, "cubic_forces_at_classical_thermal_displacements_percent_of_harmonic": 22, "four_phonon_percent_of_heat_carrying_phonons_scattering": 10, "tunnelling_percent_of_conductivity": 19}, "structure": {"cell": {"a": 7.426, "b": 3.986, "c": 15.479}, "sites": [["Sm", "4c", 0.143, 0.25, 0.2043], ["Sm", "4c", 0.2652, 0.25, 0.9565], ["S", "4c", 0.0099, 0.25, 0.3916], ["S", "4c", 0.1482, 0.25, 0.7813], ["S", "4c", 0.3749, 0.25, 0.5675]], "relaxed_in": "r²SCAN", "starting_structure": "a calculated one from the Materials Project"}, "ground_state": {"method": "r²SCAN", "program": "our DFT code", "energy_above_hull_meV_per_atom": 0, "magnetic_order_without_4f_moments": "none"}, "notes_on_the_results": {"notes": ["The conductivity would be 9% higher without four-phonon scattering, and unchanged in the relaxation-time approximation.", "Our own correction for the longest sound waves, which phono3py's mesh samples poorly, gives 11% of the conductivity.", "The grains' walls are taken to scatter every phonon. The conductivity in grains includes 0.27 W/(m K) of tunnelling, which was calculated again with the walls' scattering added to the modes' widths. The values by axis within one grain include tunnelling.", "Tunnelling isn't calculated again for the mean values without four-phonon scattering and with one isotope of each element, but is held at 0.27 W/(m K).", "By the fitted force constants, the lowest optical mode at Γ is 47 cm⁻¹, moving the atoms mostly along a, with 88% of its kinetic energy on Sm (79% on Sm1) and 12% on S; and the lowest mode of the waves that double the cell, at q = (0, 0, 1/2), is 28 cm⁻¹, moving the atoms mostly along b, with 77% of its kinetic energy on Sm (40% on Sm2 and 37% on Sm1) and 23% on S. Under 40 cm⁻¹ the fit can be off by tens of cm⁻¹, and can hide a weak instability. A mode can be low because its atoms are heavy, so these shares needn't show which atom is held most loosely.", "At 600 K its phonons are strongly damped. Heat then also shifts their frequencies, which is left out, and can change the value by a third or more.", "A separate calculation of its harmonic spectrum, by frozen waves, found no imaginary mode at its own wavevectors.", "The remaining notes are on the crystal's structure and ground state.", "Learned potentials relaxed some other structures of this formula and put them higher, and DFT didn't calculate them, so one may still be lower.", "At its size, the gap in r²SCAN is typically 20 to 40% too narrow, by our tests, and can be under half the real one."]}, "run_times": {"this_property": ["Drawing of randomly displaced supercells: 2 s on 4 vCPUs (Intel Xeon).", "Our DFT code, r²SCAN single point, 74 runs: from 9 s (60 atoms, 4 k-points) to 55 s (100 atoms, 12 k-points) on 16 vCPUs (AMD EPYC), summing to 23 min.", "Our DFT code, r²SCAN DFPT permittivity and Born charges with their ground state (20 atoms, 48 k-points, 288-point k-mesh for the field's response in a reduced basis): 3.6 min on 16 vCPUs (AMD EPYC).", "phono3py and FourPhonon, phonon Boltzmann transport with three-phonon scattering and randomly sampled four-phonon processes, after a fit of force constants to given forces (20 atoms, 315 three-phonon q-points): 3.6 min on 16 vCPUs (AMD EPYC).", "Together these used 8.0 vCPU-hours."]}}